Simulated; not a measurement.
{"formula": "Tl2PoCl6", "space_group": "P2_1/c", "property": "Bader charges", "method": {"name": "r²SCAN+rVV10, with Bader's analysis of the density", "program": "our DFT code", "known_error": "In our tests on over 100 crystals, our DFT code's and VASP's mean charges of an element differed by 0.01 e in the median, and by about 0.3 e at most, in perchlorates, where our DFT code's match a calculation with all the electrons."}, "notes": ["A Bader charge is not an oxidation state: in a salt it's usually smaller, and in an alloy it also counts how the atoms share the space.", "Our own script averages the atoms' charges, and gives any maximum of the density on a bond between two like atoms of a non-metal or metalloid to those atoms.", "The values leave out spin–orbit coupling.", "The remaining notes are on the crystal's structure and ground state.", "Nearly all the compounds of Po from which the hull is built are copies of like elements' compounds, so a missing competing phase is likelier than usual.", "Without spin–orbit coupling, the gap in r²SCAN+rVV10 of a compound of Pb, Bi or Po can be far wider than the real one, as it is in PbTe and Bi₂Te₃.", "With spin–orbit coupling a gap in r²SCAN+rVV10 is usually too narrow, so it needn't be nearer the real one than the gap without."], "structure": {"cell": {"a": 7.103, "b": 7.198, "c": 12.396, "beta": 124.4}, "sites": [["Tl", "4e", 0.2643, 0.0457, 0.7518], ["Po", "2a", 0, 0, 0], ["Cl", "4e", 0.1989, 0.0015, 0.2524], ["Cl", "4e", 0.2374, 0.7083, 0.0237], ["Cl", "4e", 0.3206, 0.2146, 0.0283]], "relaxed_in": "r²SCAN+rVV10", "starting_structure": "a guess, made by putting other elements into another crystal's structure, with its cell estimated from like compounds, by learned potentials and a fit to DFT's volumes"}, "values": {"mean_charges_e": {"Tl": 0.79, "Po": 1.99, "Cl": -0.6}, "mean_basin_volumes_Å3": {"Tl": 31.2, "Po": 18.1, "Cl": 30.1}}, "ground_state": {"method": "r²SCAN+rVV10", "program": "our DFT code", "energy_above_hull_meV_per_atom": 0, "magnetic_order": "none"}, "run_times": {"this_property": ["Our DFT code, r²SCAN+rVV10 single point with Bader charges (18 atoms, 72 k-points): 31 s on 16 vCPUs (Intel Xeon)."]}}